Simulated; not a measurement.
{"formula": "La4RhPt", "space_group": "P2_1/m", "property": "Bader charges", "method": {"name": "r²SCAN, with Bader's analysis of the density", "program": "our DFT code", "known_error": "In our tests on over 100 crystals, our DFT code's and VASP's mean charges of an element differed by 0.01 e in the median, and by about 0.3 e at most, in perchlorates, where our DFT code's match a calculation with all the electrons."}, "notes": ["Sites are numbered by element in the order of the structure's list, and are given only where an element's atoms differ by 0.05 e or more.", "A Bader charge is not an oxidation state: in a salt it's usually smaller, and in an alloy it also counts how the atoms share the space.", "Our own script averages the atoms' charges, and gives any maximum of the density on a bond between two like atoms of a non-metal or metalloid to those atoms.", "Electrons between the atoms, as in an electride, count as an atom's unless the density has a maximum there.", "The values leave out spin–orbit coupling."], "structure": {"cell": {"a": 6.614, "b": 7.094, "c": 7.98, "beta": 107.55}, "sites": [["La", "2e", 0.0558, 0.25, 0.395], ["La", "2e", 0.0607, 0.25, 0.8846], ["La", "4f", 0.4946, 0.0015, 0.2524], ["Rh", "2e", 0.7565, 0.25, 0.5657], ["Pt", "2e", 0.7283, 0.25, 0.0568]], "relaxed_in": "r²SCAN", "starting_structure": "a calculated one from the Alexandria database"}, "values": {"mean_charges_e": {"La": 1.0, "Rh": -1.93, "Pt": -2.06}, "charges_of_unlike_sites_e": {"La1": 1.02, "La2": 1.05, "La3": 0.95}, "mean_basin_volumes_Å3": {"La": 27.7, "Rh": 32.5, "Pt": 35.0}}, "ground_state": {"method": "r²SCAN", "program": "our DFT code", "energy_above_hull_meV_per_atom": 38, "magnetic_order": "none"}, "run_times": {"this_property": ["Our DFT code, r²SCAN single point with Bader charges (12 atoms, 280 k-points): 25 s on 16 vCPUs (AMD EPYC)."]}}